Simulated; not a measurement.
{"formula": "CoSn", "space_group": "P6_3/mmc", "property": "orbital make-up of the electronic states", "method": {"name": "r²SCAN, with Löwdin's projections of the states", "program": "our DFT code", "known_error": "In our tests on 61 crystals, our DFT code and VASP agreed within 0.05 eV on a centre and 1 point on a share nine times in ten, but another choice of orbitals often changes a share by 10 to 60% of itself, and typically moves a centre by 0.1 eV, or by 0.3 for an early metal's d and 0.7 for a metal's p."}, "notes": ["Our DFT code projects the states on free atoms' orbitals, made orthogonal by Löwdin's method, and our own script averages over energy, so counts and shares are approximate.", "A shell's centre is the mean energy of the middle 80% of its filled states, over all its element's atoms, and its marks are the means around their 10% and 90% points. Its count includes its share of the bonds, so a formally empty shell has one too.", "Energies are from the Fermi level, and states are counted down to −12 eV, or −17 for Sn 5s and Sn 5p. A shell may have gaps between its marks, so its centre is a mean and needn't be a level. Weight in a distant band can pull a mark far out, and the centre too.", "Densities of states are of both spins, and are converged to about 5%, except beside narrow peaks and in dips. Those at the Fermi level are averaged over about 0.1 eV, so beside a steep edge they take in its tail.", "The rest of the states lies in shells that aren't named, such as most elements' outer s, or in no orbital, as between the atoms. Most metals' empty p shells aren't projected on, so their neighbours' counts and shares take in part of that weight.", "These states are calculated without spin–orbit coupling, which would split Sn 5p.", "The remaining notes are on the crystal's structure and ground state.", "r²SCAN puts the magnetic metals Cr, Fe and Co too low in energy beside many of their compounds, so one that has been made can seem unstable, most of all where that element is among its competing phases. r²SCAN puts grey tin, the reference for Sn, about 0.1 eV per atom too far below white tin, the metal (against the real difference in Mehl et al., arXiv:2010.07168). So a metal's formation energy can be about 0.1 eV too high for each Sn atom, as our fit to measured intermetallics also finds, with a wide scatter. That changes its energy above the hull only where elemental Sn is a competing phase.", "r²SCAN can give a metal moments that are too large, or that the real one lacks, and can choose the wrong order."], "caution": "The crystal's structure or ground state is in some doubt; see the notes after the results.", "structure": {"cell": {"a": 4.069, "c": 4.827}, "sites": [["Co", "2a", 0, 0, 0], ["Sn", "2c", "1/3", "2/3", 0.25]], "relaxed_in": "r²SCAN", "starting_structure": "a calculated one from the Alexandria database"}, "values": {"filled_shells": {"Co 3d": {"electrons_per_atom": 7.9, "centre_eV": -2.13, "lower_mark_eV": -3.8, "upper_mark_eV": -0.8}, "Sn 5s": {"electrons_per_atom": 1.5, "centre_eV": -7.43, "lower_mark_eV": -9.9, "upper_mark_eV": -3.0}, "Sn 5p": {"electrons_per_atom": 2.7, "centre_eV": -3.28, "lower_mark_eV": -7.3, "upper_mark_eV": -0.8}}, "states_at_the_fermi_level_per_eV_per_atom": 0.51, "mean_states_per_eV_per_atom_in_ranges_from_the_fermi_level": {"−1.5 to 0 eV": 1.0, "−0.3 to 0 eV": 0.46, "0 to 0.3 eV": 0.64, "0 to 1.5 eV": 0.64}, "shares_at_the_fermi_level_percent": {"Co 3d": 59, "Sn 5p": 31, "Sn 5s": 3, "the rest": 6}, "states_at_the_fermi_level_per_eV_per_atom_of_its_element": {"Co 3d": 0.6, "Sn 5s": 0.033, "Sn 5p": 0.32}}, "ground_state": {"method": "r²SCAN", "program": "our DFT code", "energy_above_hull_meV_per_atom": 86, "magnetic_order": "antiferromagnetic", "kind_of_order_is_decided_in_this_method": false}, "notes_on_the_results": {"notes": ["Within 1.5 eV of the Fermi level the density of states, per eV and atom and averaged over about 0.1 eV, is highest (1.46) at −1.05 eV. Within 1.5 eV of the Fermi level it is lowest (0.32) at the upper end of that range.", "The remaining notes are on the crystal's structure and ground state.", "Another structure of this formula, one from the Materials Project in space group P6/mmm, lies 21 meV per atom below the crystal.", "The magnetic order is undecided, since the lowest states are too close to rank with confidence.", "In its magnetic order, a distortion shifts atoms by up to 0.03 Å, which is averaged out in the structure that is given."]}, "run_times": {"this_property": ["Our DFT code, r²SCAN single point with density of states (16 atoms, 200 k-points, 1,120-point k-mesh for the density of states, spin-polarised): 2.0 min on 16 vCPUs (Intel Xeon)."]}}